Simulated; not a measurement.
{"formula": "BaZrSe3", "space_group": "Pnma", "property": "band gap under pressure", "method": {"name": "r²SCAN+rVV10, from cells of slightly less and more volume with the shape and atoms relaxed, at 0 K", "program": "dft", "known_error": "In our tests of r²SCAN on nine mostly stiff crystals without moments, the gap's dE/d ln V was on average 1.0 eV from the measured one and its dE/dP 7 meV per GPa, though a soft crystal's error per GPa can be many times that."}, "caution": "Some of these results are doubtful; see the notes after them.", "values": {"gap_slope_with_pressure_meV_per_GPa": null, "gap_slope_with_log_volume_eV": null, "least_direct_gap_slope_with_log_volume_eV": null, "hydrostatic_bulk_modulus_GPa": 49.6}, "structure": {"cell": {"a": 9.061, "b": 4.034, "c": 14.956}, "sites": [["Ba", "4c", 0.0675, 0.25, 0.1741], ["Zr", "4c", 0.3362, 0.25, 0.9401], ["Se", "4c", 0.2124, 0.25, 0.7854], ["Se", "4c", 0.3325, 0.25, 0.5053], ["Se", "4c", 0.4743, 0.25, 0.1062]], "relaxed_in": "r²SCAN+rVV10", "starting_structure": "a calculated one from the Alexandria database"}, "ground_state": {"method": "r²SCAN+rVV10", "program": "dft", "energy_above_hull_meV_per_atom": 0, "band_gap_eV": 0.61, "magnetic_order": "none"}, "notes_on_the_results": {"notes": ["With 2% less and more volume (steps of 0.02 in ln V), and the shape and atoms relaxed, the pressure changes by +1.05 and −0.94 GPa, which is a bulk modulus of 49.6 GPa. Each 1% of volume changes a by 0.51%, b by 0.24% and c by 0.25%.", "The r²SCAN+rVV10 gap changes by −15 meV when squeezed and by +25 meV when stretched. Those make no single slope. The squeezed side alone gives a dE/d ln V of 0.74 eV and the stretched side 1.25, and neither counts as a result.", "The least direct gap changes by −15 meV when squeezed and by +25 meV when stretched. Those make no single slope. The squeezed side alone gives a dE/d ln V of 0.74 eV and the stretched side 1.25, and neither counts as a result.", "The remaining notes are on the crystal's structure and ground state.", "At its size, the gap in r²SCAN+rVV10 is typically 20 to 40% too narrow, by our tests, and can be under half the real one."]}, "run_times": {"this_property": ["r²SCAN+rVV10 relaxation in a fixed cell, 6 runs (20 atoms, 72 k-points): from 30 s (3 steps) to 47 s (5 steps) on 16 vCPUs (Intel Xeon), summing to 4.0 min.", "r²SCAN+rVV10 single point with band energies, 3 runs (20 atoms, bands at 44 k-points): from 23 s (48 k-points) to 30 s (42 k-points) on 16 vCPUs (Intel Xeon), summing to 77 s.", "Together these used 85 vCPU-minutes."]}}